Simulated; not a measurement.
{"formula": "SrS3", "space_group": "P-42_1m", "property": "point defect", "of": {"defect": "S vacancy", "site": ["S", "4e", 0.1846, 0.6846, 0.4734]}, "method": {"name": "DD-RSH-CAM supercell at one k-point, with the atoms held where r²SCAN left them after a search in PBEsol, and corrected for its size", "program": "VASP 6.6.1, with our DFT code for the band gap and the permittivities, and pydefect 0.10.1 for the correction", "known_error": "Seven anion vacancies' levels were 0.2 eV from measured ones on average."}, "notes": ["Charges from +2 to −2 were calculated, in a supercell of 48 atoms whose images lie 9.5 Å apart. There, at one mean-value k-point, away from Γ, VASP relaxed nine defect structures with PBEsol, and then, with r²SCAN, the best at each charge that the defect held. A relaxation stops, often at its first step in the second functional, once it is predicted to gain under 4 meV more in the first or 8 meV in the second, and that gain is counted. One that runs out of steps may have up to 50 meV left. The size correction (after Kumagai and Oba) uses a static permittivity of 11.3 to 14.2 by axis. Of two sites it is on the one that is lowest at a charge of 0, by 0.09 eV in PBEsol. Its other charges were started only there, and on another site its levels may differ.", "VASP then ran DD-RSH-CAM on four of the defect's structures and on the perfect cell, with the atoms held. Those are the states that were stable in r²SCAN or might become so, and the hybrid hasn't tested any other charge. The valence-band top is the perfect cell's highest level, moved by r²SCAN's step from its k-point to the true top, and the gap of 3.0 eV is DD-RSH-CAM's by our DFT code. DD-RSH-CAM's share of exact exchange falls from 100% at short range to 18% at long range, which is the inverse of the crystal's electronic permittivity, and is half way between at 0.4 Å.", "The remaining notes are on the crystal's structure and ground state.", "The gap in r²SCAN is typically 20 to 30% too narrow, by our tests."], "caution": "Some of these results are doubtful; see the notes after them.", "structure": {"cell": {"a": 6.752, "c": 3.961}, "sites": [["Sr", "2a", 0, 0, 0], ["S", "2c", 0, 0.5, 0.1936], ["S", "4e", 0.1846, 0.6846, 0.4734]], "relaxed_in": "r²SCAN", "starting_structure": "a calculated one from the Materials Cloud three-dimensional crystals database, as copied in the data set Massive Atomic Diversity"}, "values": {"stable_charges": null, "transition_levels": null}, "ground_state": {"method": "r²SCAN", "program": "our DFT code", "energy_above_hull_meV_per_atom": 40, "magnetic_order": "none"}, "notes_on_the_results": {"notes": ["Its levels in DD-RSH-CAM aren't settled, since at a charge of +2 a carrier has a wide orbital, which in so small a cell gains up to 0.3 eV too much by exchange with itself.", "Counting from the valence-band top, the study from r²SCAN's energies, in HSE06's gap of 2.6 eV, has (+1/0) at 0.46 eV; (0/−1) at 2.31 eV. That puts (+1/0) 2.12 eV and (0/−1) 0.28 eV below HSE06's conduction-band bottom.", "These further numbers aren't settled. By DD-RSH-CAM's own states, at +2, +1, 0 and −1, (+2/+1) lies 0.19 eV above the valence-band top, (+1/0) lies 0.61 eV above the valence-band top and (0/−1) lies 0.36 eV below the conduction-band bottom. The energy of so spread a hole depends on the cell. At its one k-point, the perfect crystal's highest filled level lies 0.04 eV below the valence-band top, and the hole gains up to 0.31 eV by exchange with itself.", "The remaining notes are on the crystal's structure and ground state.", "Another structure of this formula, one from the Materials Project in space group Aea2, lies 7 meV per atom below the crystal."]}, "run_times": {"this_property": ["Our DFT code, r²SCAN DFPT permittivity and Born charges with their ground state (8 atoms, 80 k-points, further k-points of its own for the field's response): 26 s on 4 vCPUs (AMD EPYC).", "Our DFT code, RPA@r²SCAN dielectric matrix at one q-point with its ground state (8 atoms, 2 k-points, 753 empty bands, 150 eV screening cutoff): 10 s on 16 vCPUs (AMD EPYC).", "Our DFT code, DD-RSH-CAM single point (8 atoms, 54 k-points): 23 s on 16 vCPUs (AMD EPYC).", "Our DFT code, DD-RSH-CAM's screened stand-in single point with band energies (8 atoms, 54 k-points, bands at 3 k-points): 33 s on 16 vCPUs (AMD EPYC).", "Our DFT code, r²SCAN single point (8 atoms, 48 k-points): 5 s on 4 vCPUs (AMD EPYC).", "Our DFT code, HSE06 single point with band energies (8 atoms, 54 k-points, bands at 3 k-points): 29 s on 16 vCPUs (AMD EPYC).", "Our DFT code, r²SCAN single point with band energies (8 atoms, 108 k-points, bands at 4 k-points): 8 s on 4 vCPUs (AMD EPYC).", "Our DFT code, r²SCAN DFPT Γ-point phonons, permittivity and Born charges with their ground state (8 atoms, 80 k-points, further k-points of its own for the field's response): 18 s on 16 vCPUs (AMD EPYC).", "pydefect, finite-size charge corrections, 13 runs: 2 s each on 4 vCPUs, summing to 26 s.", "Its runs, timed or not, include those on the perfect crystal, and the semilocal search for the defect's structures."]}}